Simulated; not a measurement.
{"material": "amorphous B₀.₆Lu₀.₄O₁.₀₉N₀.₂₇ on SiGe", "family": "amorphous insulators on silicon, germanium and other cubic channels", "design": {"channel": "SiGe", "host": "B", "guest": "Lu", "share": 0.4, "nitrogen": 0.2}, "what": "one periodic stack of amorphous B₀.₆Lu₀.₄O₁.₀₉N₀.₂₇ and SiGe(001), with two interfaces", "formula": "Lu24B36Ge44N20O76Si44", "method": "A stack is periodic, with two abrupt interfaces on SiGe(001), and has no native oxide, interlayer, hydrogen or fixed charge. The insulator has just enough extra anions to take the electrons of the faces' cut bonds. The channel is an unstrained, ordered cell of eight atoms, and not a random alloy. The insulator was melted and quenched between the faces by the learned potential PET-MAD, with every mass set to 25 u, under restraints that keep the channel whole, its back bonds free of anions, the anions apart and the film unpolarised. Then r²SCAN relaxed it for up to about eight steps at one k-point, with the channel's inner planes held, and lined up the two sides by the potentials at their atoms. The insulator's edges are medians over 6 cells of the glass alone, which PET-MAD quenched and r²SCAN relaxed. They are from PBE0 with 1/ε∞ of exact exchange, in one snapshot of PET-MAD's zero-point and 300 K vibrations. The channel's edges are HSE06's at r²SCAN's lattice, with the valence edge raised as spin–orbit coupling raises r²SCAN's. The code is our DFT code, but for the channel's lattice and spin–orbit shift and the glass's ε∞, which are VASP's.", "check_against_measurements": {"summary": "This method failed its check, against internal photoemission from one group on 12 channels and photoemission from seven groups on silicon. Between channels, a change in the insulator's conduction edge over the channel's valence edge was 0.68 eV off (root mean square), where 0.5 was allowed and predicting no change gives 0.70. A change of insulator was 0.69 eV off for electrons, against 0.64, and 0.87 for holes, against 0.92. Without silica, both were about twice as far off as predicting no change. Against internal photoemission, the conduction edges of insulators other than silica lay 0.5 eV too low on silicon, on average, and 0.5 eV too high on germanium. Barriers for holes were 0.7 eV too high on average, and Al₂O₃'s and HfO₂'s on silicon 0.9 to 2.3 eV too high. Nine of the alloy channels weren't compared, SiGe among them. The channel's gap, which the barrier for electrons subtracts, is unchecked, as are the density, the permittivity and the bonds.", "properties": {}}, "caveats": ["The potential feels no long-range field, and it sets where the ions near the interface end up, and so the interface's dipole. Melting eight pairs again in r²SCAN moved their mean barriers by up to 0.7 eV, and the standard errors leave that out.", "A stack has a gap if r²SCAN gives it over 0.3 eV at its one k-point. The others are averaged in, and the mean is unsound if they are the majority.", "By our own rule, a cell is partly crystallised if its cations' strongest Bragg peak is over half a perfect crystal's. Glassy ones have 0.15 to 0.4 of it, and some lie between.", "The hybrid's gaps of these glasses can miss those of real films by about 2 eV either way. Silica's is 9.9 eV against a measured 8.9 (Afanas'ev and Stesmans, 2000)."], "this_stack": {"electron_barrier_ev": null, "hole_barrier_ev": null, "r2scan_gap_at_one_k_point_ev": 0.013}, "mean_of_all_stacks": {"electron_barrier_ev": null, "hole_barrier_ev": null, "percent_with_a_gap": 40.0}, "partly_crystallised": false, "strongest_bragg_peak_of_the_cations": 0.132, "mean_atom_of_the_channel_faces": {"bonds_to_insulator_anions": 1.812, "bonds_to_insulator_cations": 0.0, "bonds_along_the_face": 0.125, "share_with_under_four_bonds": 0.062}, "largest_force_left_ev_angstrom": 0.375, "quench_ps": 14.4, "structure_from_learned_potential": {"lattice_angstrom": [[11.106, 0.0, 0.0], [0.0, 11.106, 0.0], [0.0, 0.0, 32.13]], "sites_fractional": [["Si", 0.0223, 0.9735, 0.4388], ["Ge", 0.2649, 0.2869, 0.4303], ["Si", 0.0354, 0.5151, 0.4297], ["Ge", 0.2436, 0.7148, 0.4295], ["Si", 0.5424, 0.0427, 0.4306], ["Ge", 0.7103, 0.2137, 0.4409], ["Si", 0.49, 0.4623, 0.4325], ["Ge", 0.8008, 0.7811, 0.4361], ["Si", 0.1272, 0.3818, 0.3828], ["Ge", 0.3834, 0.1311, 0.3903], ["Si", 0.131, 0.8649, 0.3884], ["Ge", 0.3985, 0.617, 0.3881], ["Si", 0.6253, 0.3592, 0.3895], ["Ge", 0.8921, 0.1251, 0.3992], ["Si", 0.6395, 0.8849, 0.3931], ["Ge", 0.8937, 0.6291, 0.3894], ["Si", 0.0011, 0.2481, 0.3473], ["Ge", 0.251, 0.0013, 0.3477], ["Si", 0.0066, 0.7524, 0.344], ["Ge", 0.257, 0.5077, 0.344], ["Si", 0.5035, 0.2498, 0.3442], ["Ge", 0.7603, 0.0095, 0.3486], ["Si", 0.5131, 0.7564, 0.348], ["Ge", 0.7494, 0.5012, 0.3493], ["Si", 0.1223, 0.125, 0.3025], ["Ge", 0.3778, 0.375, 0.3025], ["Si", 0.1223, 0.625, 0.3025], ["Ge", 0.3778, 0.875, 0.3025], ["Si", 0.6223, 0.125, 0.3025], ["Ge", 0.8778, 0.375, 0.3025], ["Si", 0.6223, 0.625, 0.3025], ["Ge", 0.8778, 0.875, 0.3025], ["Si", 0.0027, 0.0, 0.2592], ["Ge", 0.2472, 0.25, 0.2592], ["Si", 0.0027, 0.5, 0.2592], ["Ge", 0.2472, 0.75, 0.2592], ["Si", 0.5027, 0.0, 0.2592], ["Ge", 0.7472, 0.25, 0.2592], ["Si", 0.5027, 0.5, 0.2592], ["Ge", 0.7472, 0.75, 0.2592], ["Si", 0.1223, 0.375, 0.216], ["Ge", 0.3778, 0.125, 0.216], ["Si", 0.1223, 0.875, 0.216], ["Ge", 0.3778, 0.625, 0.216], ["Si", 0.6223, 0.375, 0.216], ["Ge", 0.8778, 0.125, 0.216], ["Si", 0.6223, 0.875, 0.216], ["Ge", 0.8778, 0.625, 0.216], ["Si", 0.0027, 0.25, 0.1728], ["Ge", 0.2472, 0.0, 0.1728], ["Si", 0.0027, 0.75, 0.1728], ["Ge", 0.2472, 0.5, 0.1728], ["Si", 0.5027, 0.25, 0.1728], ["Ge", 0.7472, 0.0, 0.1728], ["Si", 0.5027, 0.75, 0.1728], ["Ge", 0.7472, 0.5, 0.1728], ["Si", 0.1223, 0.125, 0.1296], ["Ge", 0.3778, 0.375, 0.1296], ["Si", 0.1223, 0.625, 0.1296], ["Ge", 0.3778, 0.875, 0.1296], ["Si", 0.6223, 0.125, 0.1296], ["Ge", 0.8778, 0.375, 0.1296], ["Si", 0.6223, 0.625, 0.1296], ["Ge", 0.8778, 0.875, 0.1296], ["Si", 0.0017, 0.9984, 0.0861], ["Ge", 0.2504, 0.2494, 0.0834], ["Si", 0.0096, 0.494, 0.0892], ["Ge", 0.2448, 0.7503, 0.0865], ["Si", 0.5045, 1.0, 0.0852], ["Ge", 0.7477, 0.2462, 0.0882], ["Si", 0.4966, 0.5057, 0.0857], ["Ge", 0.741, 0.7546, 0.0834], ["Si", 0.1251, 0.382, 0.0416], ["Ge", 0.392, 0.1293, 0.0399], ["Si", 0.1165, 0.8696, 0.0426], ["Ge", 0.3664, 0.6262, 0.0409], ["Si", 0.6178, 0.3706, 0.0481], ["Ge", 0.8763, 0.1231, 0.0447], ["Si", 0.6072, 0.8759, 0.0366], ["Ge", 0.8877, 0.6216, 0.0499], ["Si", 0.9795, 0.2693, 0.0035], ["Ge", 0.2673, 0.9801, 0.0036], ["Si", 0.0109, 0.7195, 0.0013], ["Ge", 0.2359, 0.5111, 0.9915], ["Si", 0.5329, 0.2475, 0.9961], ["Ge", 0.7332, 0.0223, 0.9971], ["Si", 0.4523, 0.7701, 0.9926], ["Ge", 0.7764, 0.4701, 0.0126], ["B", 0.9612, 0.3613, 0.7306], ["O", 0.7501, 0.6573, 0.6376], ["B", 0.3579, 0.081, 0.8639], ["B", 0.2928, 0.6426, 0.8636], ["O", 0.7516, 0.8883, 0.7398], ["B", 0.9121, 0.8788, 0.9522], ["O", 0.4519, 0.9742, 0.4669], ["O", 0.3876, 0.7876, 0.7494], ["O", 0.8244, 0.298, 0.5736], ["B", 0.1596, 0.4595, 0.7067], ["O", 0.7339, 0.5019, 0.9582], ["B", 0.8583, 0.8665, 0.7614], ["B", 0.6577, 0.8204, 0.8611], ["O", 0.7531, 0.5008, 0.8605], ["B", 0.9738, 0.5792, 0.813], ["O", 0.2882, 0.8634, 0.6663], ["O", 0.2966, 0.3629, 0.5527], ["N", 0.8058, 0.9599, 0.9489], ["O", 0.3431, 0.3791, 0.7878], ["N", 0.8837, 0.1219, 0.6163], ["O", 0.1608, 0.6811, 0.5357], ["O", 0.1235, 0.7443, 0.6031], ["O", 0.0493, 0.1962, 0.5333], ["Lu", 0.0111, 0.032, 0.576], ["O", 0.3924, 0.6092, 0.5139], ["B", 0.9465, 0.0608, 0.6481], ["O", 0.1439, 0.8963, 0.5515], ["N", 0.6629, 0.4824, 0.6755], ["B", 0.4268, 0.2508, 0.6927], ["N", 0.4746, 0.3665, 0.6824], ["Lu", 0.7338, 0.4842, 0.7496], ["N", 0.0735, 0.3979, 0.7321], ["Lu", 0.1051, 0.9276, 0.6959], ["O", 0.9941, 0.11, 0.831], ["O", 0.0411, 0.3096, 0.8511], ["Lu", 0.3968, 0.8911, 0.8106], ["Lu", 0.0399, 0.8274, 0.8098], ["O", 0.0703, 0.6419, 0.7968], ["B", 0.7033, 0.197, 0.9351], ["Lu", 0.8169, 0.8138, 0.6808], ["B", 0.0635, 0.0625, 0.8627], ["O", 0.8522, 0.2683, 0.8205], ["N", 0.6802, 0.6981, 0.872], ["Lu", 0.4626, 0.5078, 0.8172], ["O", 0.2072, 0.0517, 0.955], ["Lu", 0.0042, 0.6316, 0.7303], ["Lu", 0.6353, 0.3285, 0.5565], ["N", 0.0959, 0.1433, 0.8972], ["B", 0.7483, 0.9925, 0.9105], ["B", 0.0154, 0.7927, 0.6209], ["Lu", 0.4439, 0.9207, 0.7006], ["O", 0.3906, 0.5592, 0.6581], ["B", 0.8714, 0.5117, 0.8759], ["N", 0.8736, 0.3617, 0.9832], ["O", 0.3455, 0.085, 0.8212], ["N", 0.8185, 0.6203, 0.7076], ["Lu", 0.3607, 0.355, 0.9084], ["Lu", 0.6859, 0.2993, 0.8462], ["Lu", 0.4665, 0.1947, 0.7876], ["O", 0.5139, 0.6892, 0.957], ["O", 0.1592, 0.351, 0.9102], ["O", 0.8926, 0.5386, 0.7847], ["N", 0.9647, 0.5763, 0.8577], ["O", 0.91, 0.8895, 0.4554], ["B", 0.3556, 0.7228, 0.5125], ["B", 0.265, 0.7821, 0.7529], ["B", 0.5624, 0.8429, 0.6362], ["O", 0.265, 0.1628, 0.5308], ["Lu", 0.9134, 0.3593, 0.517], ["Lu", 0.5214, 0.1153, 0.6117], ["N", 0.6501, 0.1614, 0.9745], ["O", 0.0957, 0.6291, 0.9726], ["O", 0.9119, 0.0005, 0.683], ["O", 0.3785, 0.6861, 0.8377], ["B", 0.3162, 0.3572, 0.7475], ["O", 0.1912, 0.7295, 0.7243], ["O", 0.2854, 0.5199, 0.872], ["O", 0.1675, 0.2835, 0.4788], ["O", 0.5808, 0.9613, 0.6458], ["B", 0.0564, 0.6103, 0.528], ["O", 0.0493, 0.1884, 0.9692], ["B", 0.7513, 0.58, 0.6721], ["O", 0.0132, 0.7697, 0.6627], ["O", 0.0224, 0.8959, 0.9375], ["Lu", 0.6028, 0.6218, 0.5148], ["O", 0.7198, 0.1134, 0.904], ["O", 0.582, 0.8554, 0.8299], ["Lu", 0.5649, 0.6078, 0.6244], ["B", 0.3849, 0.4624, 0.6848], ["Lu", 0.2825, 0.9713, 0.5134], ["O", 0.5496, 0.7867, 0.4803], ["O", 0.0643, 0.4908, 0.532], ["N", 0.969, 0.8296, 0.7434], ["O", 0.0988, 0.9468, 0.8604], ["N", 0.327, 0.7951, 0.4746], ["N", 0.3501, 0.2401, 0.7308], ["B", 0.1453, 0.779, 0.562], ["O", 0.5847, 0.5084, 0.4661], ["N", 0.1499, 0.5949, 0.452], ["B", 0.4524, 0.8462, 0.4709], ["B", 0.4455, 0.8612, 0.5733], ["N", 0.3413, 0.8602, 0.9746], ["Lu", 0.2121, 0.8837, 0.914], ["O", 0.2177, 0.8469, 0.786], ["B", 0.3181, 0.1282, 0.7085], ["O", 0.7366, 0.3106, 0.9214], ["B", 0.5925, 0.3841, 0.6599], ["O", 0.7219, 0.9163, 0.8789], ["O", 0.6877, 0.1403, 0.58], ["O", 0.9, 0.4529, 0.913], ["B", 0.8151, 0.4017, 0.9427], ["B", 0.959, 0.2307, 0.8324], ["O", 0.7705, 0.7063, 0.4855], ["B", 0.7986, 0.1857, 0.5923], ["O", 0.644, 0.5949, 0.8032], ["O", 0.3604, 0.8006, 0.5465], ["N", 0.5264, 0.7909, 0.5967], ["O", 0.8506, 0.3334, 0.7317], ["O", 0.5058, 0.0068, 0.7619], ["O", 0.9365, 0.8561, 0.5993], ["O", 0.354, 0.964, 0.879], ["O", 0.378, 0.1842, 0.8855], ["O", 0.5165, 0.4428, 0.8776], ["O", 0.4629, 0.3322, 0.9637], ["B", 0.348, 0.2567, 0.5479], ["B", 0.6939, 0.608, 0.8409], ["O", 0.8512, 0.886, 0.8045], ["O", 0.618, 0.14, 0.823], ["Lu", 0.104, 0.5419, 0.9051], ["O", 0.206, 0.7096, 0.8846], ["O", 0.9519, 0.4305, 0.4575], ["O", 0.2452, 0.0418, 0.7209], ["O", 0.5804, 0.5103, 0.568], ["O", 0.9581, 0.677, 0.5177], ["O", 0.6074, 0.3094, 0.6268], ["O", 0.8932, 0.7775, 0.9773], ["O", 0.1232, 0.0108, 0.4724], ["O", 0.5885, 0.3673, 0.7928], ["O", 0.4245, 0.9815, 0.5711], ["B", 0.0992, 0.2701, 0.886], ["B", 0.1157, 0.1245, 0.9416], ["Lu", 0.6039, 0.5761, 0.9177], ["N", 0.3706, 0.3908, 0.4537], ["Lu", 0.6783, 0.9833, 0.7944], ["Lu", 0.2527, 0.4775, 0.5037], ["O", 0.4622, 0.2249, 0.5563], ["O", 0.1183, 0.5437, 0.6792], ["O", 0.7982, 0.5304, 0.5244], ["O", 0.0727, 0.0381, 0.6381], ["B", 0.1552, 0.2133, 0.514], ["N", 0.2878, 0.4478, 0.7153], ["B", 0.8465, 0.6315, 0.5091], ["N", 0.4131, 0.132, 0.6752], ["O", 0.738, 0.2738, 0.4916], ["O", 0.5616, 0.7716, 0.6715], ["Lu", 0.2404, 0.685, 0.6597]]}, "structure_after_r2scan": {"lattice_angstrom": [[11.106, 0.0, 0.0], [0.0, 11.106, 0.0], [0.0, 0.0, 32.13]], "sites_fractional": [["Si", 0.012, 0.9742, 0.4374], ["Ge", 0.254, 0.2852, 0.4281], ["Si", 0.0206, 0.509, 0.4269], ["Ge", 0.2273, 0.7128, 0.4274], ["Si", 0.5359, 0.0408, 0.4299], ["Ge", 0.703, 0.2107, 0.4383], ["Si", 0.4809, 0.457, 0.4344], ["Ge", 0.788, 0.7851, 0.4341], ["Si", 0.1206, 0.3793, 0.3804], ["Ge", 0.3774, 0.1286, 0.3898], ["Si", 0.1228, 0.8658, 0.3868], ["Ge", 0.3927, 0.6161, 0.3888], ["Si", 0.6197, 0.361, 0.3887], ["Ge", 0.8853, 0.1252, 0.3972], ["Si", 0.6317, 0.8852, 0.3916], ["Ge", 0.8809, 0.6301, 0.3889], ["Si", 0.9968, 0.2448, 0.3461], ["Ge", 0.2479, 0.9989, 0.347], ["Si", 0.001, 0.7485, 0.3441], ["Ge", 0.2547, 0.5055, 0.3441], ["Si", 0.4992, 0.249, 0.3443], ["Ge", 0.757, 0.0069, 0.3477], ["Si", 0.5092, 0.7535, 0.3477], ["Ge", 0.745, 0.499, 0.3483], ["Si", 0.1223, 0.125, 0.3025], ["Ge", 0.3778, 0.375, 0.3025], ["Si", 0.1223, 0.625, 0.3025], ["Ge", 0.3778, 0.875, 0.3025], ["Si", 0.6223, 0.125, 0.3025], ["Ge", 0.8778, 0.375, 0.3025], ["Si", 0.6223, 0.625, 0.3025], ["Ge", 0.8778, 0.875, 0.3025], ["Si", 0.0027, 0.0, 0.2592], ["Ge", 0.2472, 0.25, 0.2592], ["Si", 0.0027, 0.5, 0.2592], ["Ge", 0.2472, 0.75, 0.2592], ["Si", 0.5027, 0.0, 0.2592], ["Ge", 0.7472, 0.25, 0.2592], ["Si", 0.5027, 0.5, 0.2592], ["Ge", 0.7472, 0.75, 0.2592], ["Si", 0.1223, 0.375, 0.216], ["Ge", 0.3778, 0.125, 0.216], ["Si", 0.1223, 0.875, 0.216], ["Ge", 0.3778, 0.625, 0.216], ["Si", 0.6223, 0.375, 0.216], ["Ge", 0.8778, 0.125, 0.216], ["Si", 0.6223, 0.875, 0.216], ["Ge", 0.8778, 0.625, 0.216], ["Si", 0.0027, 0.25, 0.1728], ["Ge", 0.2472, 0.0, 0.1728], ["Si", 0.0027, 0.75, 0.1728], ["Ge", 0.2472, 0.5, 0.1728], ["Si", 0.5027, 0.25, 0.1728], ["Ge", 0.7472, 0.0, 0.1728], ["Si", 0.5027, 0.75, 0.1728], ["Ge", 0.7472, 0.5, 0.1728], ["Si", 0.1223, 0.125, 0.1296], ["Ge", 0.3778, 0.375, 0.1296], ["Si", 0.1223, 0.625, 0.1296], ["Ge", 0.3778, 0.875, 0.1296], ["Si", 0.6223, 0.125, 0.1296], ["Ge", 0.8778, 0.375, 0.1296], ["Si", 0.6223, 0.625, 0.1296], ["Ge", 0.8778, 0.875, 0.1296], ["Si", 0.0009, 0.999, 0.0863], ["Ge", 0.2486, 0.2513, 0.0842], ["Si", 0.0061, 0.4969, 0.0894], ["Ge", 0.2441, 0.7517, 0.0869], ["Si", 0.5039, 0.0003, 0.0854], ["Ge", 0.7464, 0.2475, 0.0883], ["Si", 0.4958, 0.5063, 0.0862], ["Ge", 0.7406, 0.7549, 0.0842], ["Si", 0.123, 0.3847, 0.0429], ["Ge", 0.3899, 0.1315, 0.0411], ["Si", 0.1162, 0.8706, 0.0426], ["Ge", 0.3652, 0.626, 0.0419], ["Si", 0.6168, 0.3729, 0.0481], ["Ge", 0.8753, 0.1242, 0.0448], ["Si", 0.6096, 0.8757, 0.0372], ["Ge", 0.8838, 0.6234, 0.0491], ["Si", 0.9808, 0.2704, 0.0046], ["Ge", 0.2695, 0.9806, 0.0047], ["Si", 0.0089, 0.7229, 0.0014], ["Ge", 0.2334, 0.512, 0.9921], ["Si", 0.53, 0.2474, 0.9976], ["Ge", 0.7322, 0.0236, 0.997], ["Si", 0.4558, 0.7701, 0.9943], ["Ge", 0.7771, 0.4686, 0.0121], ["B", 0.9526, 0.3848, 0.7404], ["O", 0.7397, 0.653, 0.636], ["B", 0.3526, 0.0852, 0.8645], ["B", 0.2895, 0.6458, 0.8658], ["O", 0.7298, 0.9062, 0.7347], ["B", 0.9137, 0.8854, 0.9531], ["O", 0.4467, 0.9691, 0.466], ["O", 0.3765, 0.7985, 0.7469], ["O", 0.7919, 0.3037, 0.5699], ["B", 0.1418, 0.4813, 0.7103], ["O", 0.7342, 0.5014, 0.9582], ["B", 0.8402, 0.8963, 0.7545], ["B", 0.6526, 0.8279, 0.8603], ["O", 0.7465, 0.5069, 0.8608], ["B", 0.9535, 0.6169, 0.817], ["O", 0.2643, 0.88, 0.6701], ["O", 0.2634, 0.3658, 0.5513], ["N", 0.8079, 0.9667, 0.9484], ["O", 0.3294, 0.3927, 0.7884], ["N", 0.8568, 0.1103, 0.5991], ["O", 0.1463, 0.676, 0.5317], ["O", 0.1176, 0.7396, 0.6001], ["O", 0.0218, 0.2004, 0.526], ["Lu", 0.9956, 0.0189, 0.5629], ["O", 0.375, 0.6107, 0.5079], ["B", 0.9172, 0.0584, 0.6338], ["O", 0.1452, 0.8885, 0.5474], ["N", 0.6473, 0.4862, 0.6758], ["B", 0.4021, 0.264, 0.6938], ["N", 0.4537, 0.3789, 0.6835], ["Lu", 0.721, 0.4953, 0.7537], ["N", 0.0605, 0.4333, 0.7407], ["Lu", 0.0771, 0.9513, 0.6871], ["O", 0.9997, 0.104, 0.8328], ["O", 0.0336, 0.3058, 0.8529], ["Lu", 0.387, 0.8968, 0.8104], ["Lu", 0.0293, 0.8927, 0.8028], ["O", 0.0315, 0.7038, 0.8023], ["B", 0.6954, 0.1968, 0.936], ["Lu", 0.794, 0.8178, 0.6778], ["B", 0.0657, 0.0627, 0.867], ["O", 0.8409, 0.2521, 0.8269], ["N", 0.6709, 0.7053, 0.8722], ["Lu", 0.451, 0.5139, 0.8193], ["O", 0.2141, 0.052, 0.9557], ["Lu", 0.9865, 0.6536, 0.7339], ["Lu", 0.603, 0.3457, 0.5586], ["N", 0.0891, 0.1455, 0.9008], ["B", 0.7446, 0.9946, 0.9102], ["B", 0.0042, 0.7905, 0.6148], ["Lu", 0.4302, 0.9394, 0.7001], ["O", 0.3752, 0.5758, 0.6596], ["B", 0.8663, 0.5118, 0.876], ["N", 0.8744, 0.3599, 0.9829], ["O", 0.3296, 0.0887, 0.8223], ["N", 0.8041, 0.6246, 0.7071], ["Lu", 0.3567, 0.3582, 0.9094], ["Lu", 0.6718, 0.3025, 0.8481], ["Lu", 0.4442, 0.2067, 0.7886], ["O", 0.5159, 0.6867, 0.9592], ["O", 0.155, 0.3535, 0.9111], ["O", 0.8758, 0.5715, 0.7876], ["N", 0.9594, 0.5793, 0.8593], ["O", 0.8985, 0.8912, 0.453], ["B", 0.3455, 0.7266, 0.5071], ["B", 0.2529, 0.7975, 0.7505], ["B", 0.5495, 0.8625, 0.635], ["O", 0.2379, 0.1653, 0.5281], ["Lu", 0.8904, 0.3618, 0.5151], ["Lu", 0.4843, 0.1317, 0.6115], ["N", 0.6472, 0.1621, 0.9764], ["O", 0.0923, 0.629, 0.9738], ["O", 0.8748, 0.0029, 0.6681], ["O", 0.3653, 0.6967, 0.8377], ["B", 0.2974, 0.3722, 0.7484], ["O", 0.1775, 0.7289, 0.7272], ["O", 0.2846, 0.5209, 0.8706], ["O", 0.1516, 0.286, 0.4743], ["O", 0.5499, 0.9822, 0.6441], ["B", 0.0385, 0.6101, 0.5239], ["O", 0.0615, 0.1866, 0.9745], ["B", 0.7385, 0.5809, 0.6716], ["O", 0.9967, 0.7799, 0.6567], ["O", 0.0265, 0.9035, 0.9411], ["Lu", 0.5842, 0.6282, 0.5121], ["O", 0.704, 0.1122, 0.9051], ["O", 0.5766, 0.8664, 0.8293], ["Lu", 0.55, 0.6231, 0.6255], ["B", 0.3669, 0.4773, 0.6862], ["Lu", 0.2792, 0.9761, 0.5118], ["O", 0.5287, 0.7687, 0.4629], ["O", 0.0435, 0.491, 0.528], ["N", 0.9497, 0.8593, 0.7353], ["O", 0.1028, 0.9475, 0.864], ["N", 0.3082, 0.7986, 0.4703], ["N", 0.3268, 0.2533, 0.7319], ["B", 0.1373, 0.7725, 0.5591], ["O", 0.5723, 0.4893, 0.4709], ["N", 0.1356, 0.5909, 0.4478], ["B", 0.4359, 0.8407, 0.4633], ["B", 0.4357, 0.8711, 0.5715], ["N", 0.3459, 0.861, 0.9766], ["Lu", 0.2157, 0.8837, 0.9157], ["O", 0.2095, 0.877, 0.7801], ["B", 0.2801, 0.1525, 0.7061], ["O", 0.7307, 0.3093, 0.9224], ["B", 0.5683, 0.3945, 0.6605], ["O", 0.724, 0.9178, 0.8784], ["O", 0.6489, 0.1508, 0.5769], ["O", 0.8959, 0.4468, 0.9119], ["B", 0.8136, 0.3992, 0.9423], ["B", 0.9527, 0.2234, 0.8358], ["O", 0.7511, 0.7155, 0.4839], ["B", 0.7652, 0.1865, 0.5837], ["O", 0.6306, 0.6025, 0.8045], ["O", 0.3723, 0.8061, 0.5389], ["N", 0.5149, 0.8059, 0.5965], ["O", 0.8444, 0.3478, 0.7418], ["O", 0.4851, 0.0219, 0.7604], ["O", 0.932, 0.8454, 0.5878], ["O", 0.3539, 0.9685, 0.88], ["O", 0.3749, 0.19, 0.8851], ["O", 0.5131, 0.4432, 0.879], ["O", 0.4589, 0.3278, 0.9644], ["B", 0.3163, 0.2606, 0.5458], ["B", 0.6856, 0.6145, 0.8417], ["O", 0.8385, 0.9266, 0.797], ["O", 0.5939, 0.149, 0.8241], ["Lu", 0.0987, 0.5422, 0.9054], ["O", 0.2103, 0.7049, 0.8919], ["O", 0.9332, 0.4268, 0.4538], ["O", 0.1824, 0.089, 0.713], ["O", 0.5586, 0.5304, 0.5676], ["O", 0.9441, 0.6782, 0.5108], ["O", 0.5777, 0.3239, 0.6254], ["O", 0.8924, 0.7821, 0.9773], ["O", 0.1063, 0.0138, 0.4727], ["O", 0.5774, 0.3751, 0.7936], ["O", 0.4, 0.9884, 0.5701], ["B", 0.0922, 0.2711, 0.8883], ["B", 0.1193, 0.1242, 0.9442], ["Lu", 0.604, 0.5775, 0.9179], ["N", 0.3547, 0.3914, 0.4515], ["Lu", 0.6593, 0.0013, 0.792], ["Lu", 0.2327, 0.4805, 0.5021], ["O", 0.4321, 0.2341, 0.5538], ["O", 0.0964, 0.5565, 0.6806], ["O", 0.7795, 0.5377, 0.5215], ["O", 0.0439, 0.043, 0.626], ["B", 0.1308, 0.2148, 0.5088], ["N", 0.2705, 0.4636, 0.7164], ["B", 0.8291, 0.6376, 0.506], ["N", 0.3816, 0.1471, 0.6747], ["O", 0.7321, 0.266, 0.4879], ["O", 0.5679, 0.7917, 0.6699], ["Lu", 0.2189, 0.6962, 0.6622]]}, "definitions": "The barrier for holes is the channel's valence edge less the insulator's, and that for electrons is the insulator's conduction edge less the channel's. By our own rule, the glass's valence edge passes over one filled level for every 20 anions, which in oxides usually puts it 0.2 to 0.7 eV under the highest, and with nitrogen can put it further. Its conduction edge passes over up to as many empty levels that are spread over fewer than ten atoms.", "notes_on_the_results": {"why_null": "Most of this design's stacks have no gap, so charge can cross their interfaces and pin the line-up. The mean barriers are left null, as are those of each stack with no gap."}, "run_times": ["r²SCAN and HSE06 on the channel's crystal in our DFT code (8 atoms): 40 s on 16 vCPUs (AMD EPYC).", "melt, quench and vibrations of the glass with PET-MAD, 6 runs (118 atoms): 3,430 to 3,648 s each on 4 vCPUs (AMD EPYC).", "r²SCAN relaxation of the glass in our DFT code, 6 runs (118 atoms): 251 to 971 s each on 16 vCPUs (AMD EPYC, Intel Xeon).", "levels of the glass in our DFT code, once with HSE06 and twice with dielectric-dependent PBE0, 6 runs (118 atoms): 311 to 1,486 s each on 16 vCPUs (AMD EPYC, Intel Xeon).", "melt and quench of the insulator on the channel with PET-MAD, 10 runs (244 atoms): 1,081 to 1,973 s each on 16 vCPUs (AMD EPYC, Intel Xeon).", "r²SCAN relaxation of the stack in our DFT code, 10 runs (244 atoms): 252 to 911 s each on 16 vCPUs (AMD EPYC, Intel Xeon)."]}